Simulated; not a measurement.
{"formula": "NaZnZr2F11", "space_group": "C2/m", "property": "band gap", "method": {"name": "HSE06, without phonons or spin–orbit coupling, but for the values that name the coupling", "program": "dft"}, "notes": ["Coordinates of k are in the reciprocal axes of the conventional cell."], "structure": {"cell": {"a": 9.111, "b": 6.712, "c": 7.77, "beta": 116.36}, "sites": [["Na", "2a", 0, 0, 0], ["Zn", "2c", 0, 0, 0.5], ["Zr", "4i", 0.4935, 0, 0.764], ["F", "2d", 0, 0.5, 0.5], ["F", "4g", 0, 0.3277, 0], ["F", "4i", 0.2456, 0, 0.6506], ["F", "4i", 0.2673, 0, 0.1068], ["F", "8j", 0.0171, 0.2043, 0.3133]], "relaxed_in": "r²SCAN", "starting_structure": "a measured one from the Crystallography Open Database"}, "values": {"band_gap_eV": 8.22, "gap_type": "indirect", "valence_top_at": "zone-boundary point k = (1, 0, −0.5)", "conduction_bottom_at": "zone-boundary point k = (1, 0, 0)", "least_direct_gap_eV": 8.28, "least_direct_gap_at": "zone-boundary point k = (1, 0, 0)", "band_gap_with_spin_orbit_eV": 8.22}, "ground_state": {"method": "r²SCAN", "program": "dft", "energy_above_hull_meV_per_atom": 4, "band_gap_eV": 6.41, "magnetic_order": "none"}, "notes_on_the_results": {"notes": ["Spin–orbit coupling doesn't change the gap in r²SCAN on this structure, and so is taken not to change HSE06's."], "on_the_method": {"known_error": "In our tests on 19 halides to which it gave over 6 eV, HSE06 was 2 eV narrower than the measured gap on average."}}, "run_times": {"this_property": ["HSE06 single point with band energies (15 atoms, 36 k-points, bands at 6 k-points): 16 s on 16 vCPUs (AMD EPYC).", "r²SCAN+SOC single point with band energies (15 atoms, 48 k-points, with a search for the band edges over many further k-points): 10 s on 16 vCPUs (AMD EPYC).", "Together these used 6.9 vCPU-minutes.", "Of these, the runs added for a study of the band edges with spin–orbit coupling (methods run: r²SCAN+SOC) used 2.7 vCPU-minutes.", "A calculation may also rest on runs that weren't added for it."]}}